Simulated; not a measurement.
{"series": "cyclo[C(CH2)CHCHCHCH]* + O* → cyclo[C(CH)CHCHCHCH]* + OH*, on the clean faces of conductors", "what_changes": "the face", "about": "These values are gathered from the members' own records, and the series may have further members that aren't given here. A pair of members is compared in the methods that have both. The methods disagree on it if two put it in opposite orders, each by more than any stated margin, and it's otherwise too close to tell if one is within that margin. Signs are counted likewise. A percentage is null where the mean size is within the margin. Agreement between methods doesn't show that they're right.", "quantities": [{"quantity": "the reaction's energy, in eV", "methods_and_checks": ["Plane-wave PAW DFT. rev-vdW-DF2 made the structures and vibrations, from starts that learned potentials proposed, and r²SCAN+rVV10, optB88-vdW and RPBE are single points on those structures. optB88-vdW is close kin to rev-vdW-DF2, so their agreement shows little, and RPBE has no dispersion, so it binds large fragments too weakly. A star marks what is adsorbed. Each fragment is alone in its cell on a clean face, where a film that grows is crowded and rough. Energies are electronic, with no zero-point energy unless they say so. Against 9 binding energies of H, O and small molecules on Ru, Rh and Ir, derived from measurements, the mean absolute error was 0.33 eV (29% of the mean size) in rev-vdW-DF2, 0.49 (43%) in r²SCAN+rVV10, 0.33 (29%) in optB88-vdW and 0.29 (25%) in RPBE. In rev-vdW-DF2, all of them were too strong. RPBE's error is mostly that of NH₃ and two alkanes, which it binds too weakly or not at all. In rev-vdW-DF2, 7 differences between them of over 0.2 eV (0.61 on average) were 25% off, and 100% had the right sign. So rev-vdW-DF2 missed our pass mark (0.2 eV and 25%, with differences under 50% off and 85% right in sign). Trends between faces are barely tested. No measured case had a halogen, a precursor or a large ligand, or was on Mo or a compound."], "members": [{"member": "Ir(100)", "rev-vdW-DF2": 0.08, "r²SCAN+rVV10": 0.02, "optB88-vdW": 0.19, "RPBE": 0.17}, {"member": "Ir(111)", "rev-vdW-DF2": 0.85, "r²SCAN+rVV10": 0.83, "optB88-vdW": 0.93, "RPBE": 0.87}, {"member": "Ir(211)", "rev-vdW-DF2": 0.43, "r²SCAN+rVV10": 0.37, "optB88-vdW": 0.49, "RPBE": 0.57}, {"member": "Rh(100)", "rev-vdW-DF2": 0.26, "r²SCAN+rVV10": 0.26, "optB88-vdW": 0.33, "RPBE": 0.29}, {"member": "Rh(111)", "rev-vdW-DF2": 0.76, "r²SCAN+rVV10": 0.73, "optB88-vdW": 0.85, "RPBE": 0.88}, {"member": "Rh(211)", "rev-vdW-DF2": 0.2, "r²SCAN+rVV10": 0.1, "optB88-vdW": 0.31, "RPBE": 0.33}, {"member": "Ru(0001)", "rev-vdW-DF2": 0.89, "r²SCAN+rVV10": 0.9, "optB88-vdW": 1.0, "RPBE": 0.98}], "agreement": {"margin": 0.05, "all methods but RPBE": {"on_each_member's_sign": {"agree": 6, "disagree": 0, "too_close_to_tell": 1}, "on_each_pair's_order": {"agree": 19, "disagree": 0, "too_close_to_tell": 2}}, "all methods": {"on_each_member's_sign": {"agree": 6, "disagree": 0, "too_close_to_tell": 1}, "on_each_pair's_order": {"agree": 18, "disagree": 0, "too_close_to_tell": 3}}, "r²SCAN+rVV10 against rev-vdW-DF2": {"on_each_member's_sign": {"agree": 6, "disagree": 0, "too_close_to_tell": 1}, "on_each_pair's_order": {"agree": 20, "disagree": 0, "too_close_to_tell": 1}, "mean_difference": -0.0371, "mean_absolute_difference_as_percent_of_the_mean_size": 8.1, "mean_absolute_difference_in_changes_between_members_as_percent_of_their_mean_size": 11.6}, "optB88-vdW against rev-vdW-DF2": {"on_each_member's_sign": {"agree": 7, "disagree": 0}, "on_each_pair's_order": {"agree": 19, "disagree": 0, "too_close_to_tell": 2}, "mean_difference": 0.09, "mean_absolute_difference_as_percent_of_the_mean_size": 18.2, "mean_absolute_difference_in_changes_between_members_as_percent_of_their_mean_size": 6.1}, "RPBE against rev-vdW-DF2": {"on_each_member's_sign": {"agree": 7, "disagree": 0}, "on_each_pair's_order": {"agree": 18, "disagree": 0, "too_close_to_tell": 3}, "mean_difference": 0.0886, "mean_absolute_difference_as_percent_of_the_mean_size": 17.9, "mean_absolute_difference_in_changes_between_members_as_percent_of_their_mean_size": 13.9}}}, {"quantity": "the barrier, as the rise from the reactants to the highest of them, the top and the products, in eV", "methods_and_checks": ["Plane-wave PAW DFT. rev-vdW-DF2 made the structures and vibrations, from starts that learned potentials proposed, and r²SCAN+rVV10, optB88-vdW and RPBE are single points on those structures. optB88-vdW is close kin to rev-vdW-DF2, so their agreement shows little, and RPBE has no dispersion, so it binds large fragments too weakly. A star marks what is adsorbed. Each fragment is alone in its cell on a clean face, where a film that grows is crowded and rough. Energies are electronic, with no zero-point energy unless they say so. Against 15 barriers of small molecules on Ru, Rh, Ir and NiAl, derived from measurements (three are those of functionals that match molecular beams, one of them RPBE), the mean absolute error was 0.41 eV (46% of the mean size) in rev-vdW-DF2, 0.50 (55%) in r²SCAN+rVV10, 0.35 (39%) in optB88-vdW and 0.16 (18%) in RPBE. On average rev-vdW-DF2 put the 7 from the gas 0.56 eV (77%) too low, the 5 splittings on the surface 0.29 eV (31%) too low and the 3 recombinations 0.28 eV (22%) too high. In rev-vdW-DF2, 29 differences between them of over 0.2 eV (0.87 on average) were 58% off, and 86% had the right sign. So rev-vdW-DF2 missed our pass mark (0.2 eV and 25%, with differences under 50% off and 85% right in sign). RPBE met it. Trends between faces are barely tested. No measured case had a halogen, a precursor or a large ligand, or was on Mo or a silicide."], "members": [{"member": "Ir(100)", "rev-vdW-DF2": 1.25, "r²SCAN+rVV10": 1.3, "optB88-vdW": 1.32, "RPBE": 1.35}, {"member": "Ir(111)", "rev-vdW-DF2": 1.56, "r²SCAN+rVV10": 1.65, "optB88-vdW": 1.6, "RPBE": 1.6}, {"member": "Ir(211)", "rev-vdW-DF2": 1.67, "r²SCAN+rVV10": 1.76, "optB88-vdW": 1.73, "RPBE": 1.9}, {"member": "Rh(100)", "rev-vdW-DF2": 1.44, "r²SCAN+rVV10": 1.5, "optB88-vdW": 1.52, "RPBE": 1.53}, {"member": "Rh(111)", "rev-vdW-DF2": 1.66, "r²SCAN+rVV10": 1.77, "optB88-vdW": 1.71, "RPBE": 1.72}, {"member": "Rh(211)", "rev-vdW-DF2": 1.22, "r²SCAN+rVV10": 1.24, "optB88-vdW": 1.28, "RPBE": 1.37}, {"member": "Ru(0001)", "rev-vdW-DF2": 1.76, "r²SCAN+rVV10": 1.82, "optB88-vdW": 1.9, "RPBE": 1.87}], "agreement": {"margin": 0.05, "all methods but RPBE": {"on_each_member's_sign": {"agree": 7, "disagree": 0}, "on_each_pair's_order": {"agree": 18, "disagree": 0, "too_close_to_tell": 3}}, "all methods": {"on_each_member's_sign": {"agree": 7, "disagree": 0}, "on_each_pair's_order": {"agree": 17, "disagree": 0, "too_close_to_tell": 4}}, "r²SCAN+rVV10 against rev-vdW-DF2": {"on_each_member's_sign": {"agree": 7, "disagree": 0}, "on_each_pair's_order": {"agree": 18, "disagree": 0, "too_close_to_tell": 3}, "mean_difference": 0.0686, "mean_absolute_difference_as_percent_of_the_mean_size": 4.5, "mean_absolute_difference_in_changes_between_members_as_percent_of_their_mean_size": 14.2}, "optB88-vdW against rev-vdW-DF2": {"on_each_member's_sign": {"agree": 7, "disagree": 0}, "on_each_pair's_order": {"agree": 19, "disagree": 0, "too_close_to_tell": 2}, "mean_difference": 0.0714, "mean_absolute_difference_as_percent_of_the_mean_size": 4.7, "mean_absolute_difference_in_changes_between_members_as_percent_of_their_mean_size": 13.8}, "RPBE against rev-vdW-DF2": {"on_each_member's_sign": {"agree": 7, "disagree": 0}, "on_each_pair's_order": {"agree": 18, "disagree": 0, "too_close_to_tell": 3}, "mean_difference": 0.111, "mean_absolute_difference_as_percent_of_the_mean_size": 7.4, "mean_absolute_difference_in_changes_between_members_as_percent_of_their_mean_size": 28.7}}}]}